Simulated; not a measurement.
{"formula": "CsSbClF3", "space_group": "I-42m", "property": "effective masses", "method": {"name": "r²SCAN without spin–orbit coupling or phonons, as the bare bands' conductivity masses, averaged over each edge's carriers at 300 K", "program": "The DFT code and BoltzTraP2 26.3.1", "known_error": "In our tests against HSE06 with spin–orbit coupling, r²SCAN's mean masses were 8% off for the electrons of 12 semiconductors and 13% off for the holes of nine, which were mostly too light."}, "notes": ["A carrier's mass is the harmonic mean over directions.", "The distance to the next band is the least at one k-point, among the states within 0.1 eV of the edge.", "Spin–orbit coupling on its heavy atoms can change the masses markedly.", "Values are capped at 50 mₑ. A heavier mass is only rough, and the interpolation's noise can make it far too light.", "Coordinates of k are in the reciprocal axes of the conventional cell.", "The remaining notes are on the crystal's structure and ground state.", "The gap of a halide in r²SCAN is typically 25 to 35% too narrow, by our tests.", "With spin–orbit coupling a gap in r²SCAN is usually too narrow, so it needn't be nearer the real one than the gap without."], "values": {"electron_mass_mₑ": 1.4, "electron_masses_by_direction_mₑ": {"in the ab plane": 0.92, "along c": 31}, "electron_density_of_states_mass_mₑ": 7.1, "effective_density_of_conduction_states_at_300_K_per_cm3": 4.7e+20, "conduction_bottom_at": "near k = (0.73, 0, 0.07)", "distance_to_the_next_conduction_band_eV": 0.0, "hole_mass_mₑ": 2.2, "hole_masses_by_direction_mₑ": {"in the ab plane": 1.5, "along c": "over 50"}, "hole_density_of_states_mass_mₑ": 4.0, "effective_density_of_valence_states_at_300_K_per_cm3": 2e+20, "valence_top_at": "Γ", "distance_to_the_next_valence_band_eV": 0.57}, "structure": {"cell": {"a": 9.898, "c": 11.705}, "sites": [["Cs", "4d", 0, 0.5, 0.25], ["Cs", "4e", 0, 0, 0.1964], ["Sb", "8i", 0.2105, 0.2105, 0.459], ["Cl", "8f", 0.2912, 0, 0], ["F", "8i", 0.2209, 0.2209, 0.8148], ["F", "16j", 0.0316, 0.2243, 0.3829]], "relaxed_in": "r²SCAN", "starting_structure": "a measured one from the Crystallography Open Database"}, "ground_state": {"method": "r²SCAN", "program": "dft", "energy_above_hull_meV_per_atom": 0, "magnetic_order": "none"}, "notes_on_the_results": {"notes": ["Holes, whose edge lies at Γ: 1.46 mₑ in the ab plane and 400 along c, with a harmonic mean of 2.19. Their density-of-states mass, with all bands and valleys, is 3.98 mₑ. At the edge's own wavevector, the next band lies 0.70 eV lower. Among the states within 0.1 eV of the edge, that vertical distance falls to about 0.57 eV."]}, "run_times": {"this_property": ["r²SCAN single point with band energies, 6 runs (24 atoms, 16 k-points): from 14 s (bands at 18 k-points) to 2.1 min (bands at 320 k-points) on 16 vCPUs (AMD EPYC), summing to 6.8 min.", "r²SCAN single point with band energies (24 atoms, 16 k-points, bands at 1 k-point): 15 s on 4 vCPUs (AMD EPYC).", "BoltzTraP2, band interpolation and Boltzmann transport (24 atoms, 5 bands, 386 irreducible k-points): 10 s on 4 vCPUs (AMD EPYC).", "Together these used 1.9 vCPU-hours."]}}